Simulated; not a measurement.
{"formula": "Zn2PdO4", "space_group": "Imma", "property": "electronic permittivity and Born charges", "method": {"name": "HSE06 perturbation theory, with the ions held, on the structure from r²SCAN", "program": "dft", "known_error": "In our tests of HSE06 on 19 crystals without moments, the electronic permittivity was typically 2% from the measured one, and at worst 35% too low."}, "notes": ["The indices and the reflectance, at normal incidence, hold well below the gap and above the vibrations, and the polarisability is by Clausius and Mossotti's relation. A single permittivity is a mean over directions, and the single index and the reflectance follow from the mean electronic permittivity. The principal indices are listed lowest first, and the birefringence is their spread.", "Tensors have x along a and y in the plane of a and b, and a Born tensor is that of the atom at its site's listed position, with a row for each direction of the field. An element's sites are numbered in the structure's order.", "The structure's stability wasn't tested in HSE06.", "The remaining notes are on the crystal's structure and ground state.", "The gap of an oxide of Zn, Cd, In or tetravalent Sn in r²SCAN is often half the real one."], "caution": "Some of these results are doubtful; see the notes after them.", "values": {"electronic_permittivity": 5.49, "refractive_index": 2.34, "principal_refractive_indices": [2.133, 2.325, 2.55], "birefringence": 0.417, "reflectance_below_the_gap": 0.161, "electronic_polarisability_Å3_per_formula_unit": 11.0, "electronic_permittivity_tensor": [[4.55, 0, 0], [0, 6.5, 0], [0, 0, 5.41]], "born_charges_e": [{"site": "Zn1", "mean": 2.27, "tensor": [[2.32, 0, 0.93], [0, 2.28, 0], [1.41, 0, 2.2]]}, {"site": "Zn2", "mean": 2.42, "tensor": [[2.8, 0, 0], [0, 1.89, 0], [0, 0, 2.57]]}, {"site": "Pd", "mean": 3.01, "tensor": [[1.5, 0, 0], [0, 4.83, -0.01], [0, 0.03, 2.71]]}, {"site": "O1", "mean": -1.87, "tensor": [[-1.36, 0, 0], [0, -1.66, 0.13], [0, 0.09, -2.61]]}, {"site": "O2", "mean": -1.97, "tensor": [[-1.95, 0, 0.17], [0, -2.84, 0], [0.25, 0, -1.13]]}]}, "structure": {"cell": {"a": 5.881, "b": 6.044, "c": 8.653}, "sites": [["Zn", "4c", 0.25, 0.25, 0.25], ["Zn", "4e", 0, 0.25, 0.6475], ["Pd", "4a", 0, 0, 0], ["O", "8h", 0, 0.0176, 0.2315], ["O", "8i", 0.2284, 0.25, -0.0008]], "relaxed_in": "r²SCAN", "starting_structure": "a guess, made by putting other elements into another crystal's structure, and relaxing or resizing it with learned potentials"}, "ground_state": {"method": "r²SCAN", "program": "dft", "energy_above_hull_meV_per_atom": 19, "magnetic_order": "none"}, "notes_on_the_results": {"notes": ["Where the gap without exact exchange is narrow or closed, as it is here, HSE06's electronic permittivity can be far off.", "The remaining notes are on the crystal's structure and ground state.", "The crystal lies 19 meV per atom above another structure of this formula, one from Alexandria in space group P4_122."]}, "run_times": {"this_property": ["HSE06 single point (14 atoms, 48 k-points): 13 s on 16 vCPUs (AMD EPYC).", "HSE06 DFPT permittivity and Born charges with their ground state (14 atoms, 48 k-points, further k-points of its own for the field's response): 62 s on 16 vCPUs (AMD EPYC).", "Together these used 20 vCPU-minutes."]}}